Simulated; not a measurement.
{"formula": "Ag2As2Se5", "space_group": "C2/m", "property": "relaxed structure and formation energy", "method": {"name": "r²SCAN+rVV10", "program": "dft", "known_error": "On layered crystals in our tests, it missed measured formation enthalpies by 0.08 eV per atom and volumes by 1.9% on average. Its competing phases and elements may have used any of our builds. Put on one zero, their energies agreed within 0.13 meV per atom in nine of ten, but about one magnetic run in fifty ended in another state."}, "notes": ["A learned potential took the relaxation's first steps, and DFT finished it. No distortion of lower symmetry was looked for, except any that an order of spins or orbitals brings, so the crystal may be unstable against one.", "The hull is built from a list of measured and predicted phases of these elements, in the same method. Most of those were relaxed by a learned potential and then loosely by DFT, which in a few left the potential's cell as it was.", "In our tests the cohesive energies of 22 transition metals missed by 0.4 eV per atom on average, and a compound carries its elements' errors in proportion.", "The states at the Fermi level are averaged over about 0.1 eV.", "A label such as Se1 counts that element's sites, in the structure's order.", "The formation energy is relative to fcc Ag, grey As and trigonal Se.", "Our list of phases has no other structure of this formula, so none was compared."], "structure": {"cell": {"a": 19.225, "b": 3.589, "c": 6.806, "beta": 102.89}, "sites": [["Ag", "4i", 0.4047, 0, 0.0417], ["As", "4i", 0.1025, 0, 0.5066], ["Se", "2a", 0, 0, 0], ["Se", "4i", 0.1745, 0, 0.8437], ["Se", "4i", 0.3319, 0, 0.6194]], "relaxed_in": "r²SCAN+rVV10", "before_relaxation": {"source": "a calculated one from the Alexandria database", "space_group": "C2/m", "cell": {"a": 20.696, "b": 3.61, "c": 6.953, "beta": 102.92}, "sites": [["Ag", "4i", 0.4099, 0, 0.0453], ["As", "4i", 0.1019, 0, 0.5], ["Se", "2a", 0, 0, 0], ["Se", "4i", 0.165, 0, 0.8404], ["Se", "4i", 0.3354, 0, 0.621]]}}, "values": {"formation_energy_eV_per_atom": -0.032, "energy_above_hull_meV_per_atom": 96, "cohesive_energy_eV_per_atom": 2.92, "band_gap_eV": 0.0, "states_at_fermi_level_per_eV_per_atom": 0.36, "unenhanced_sommerfeld_coefficient_mJ_per_K2_per_mol_of_atoms": 0.84, "density_g_per_cm3": 5.52, "volume_Å3_per_atom": 25.43, "magnetic_order": "none", "dimensions_of_bonding": 2, "is_polar": false, "nearest_neighbours_Å": {"As–Se": 2.4, "Ag–Se": 2.58}, "neighbours": {"Ag": "5 Se (2 at 2.58, 2 at 2.63 and 1 at 2.90 Å) [AgSe₅ square pyramid]", "As": "3 Se (1 at 2.40 and 2 at 2.46 Å) [AsSe₃ trigonal pyramid]", "Se1": "4 Ag at 2.63 Å", "Se2": "1 As at 2.40 Å and 2 Ag at 2.58 Å", "Se3": "2 As at 2.46 Å (94° apart) and 1 Ag at 2.90 Å"}, "shortest_distances_of_other_pairs_Å": {"Ag–Ag": 3.59}, "lowest_mixture_of_other_formulas": [{"formula": "AgAsSe2", "space_group": "R-3", "share_of_atoms": 0.593, "formation_energy_eV_per_atom": -0.141, "structure_is_by_analogy": true}, {"formula": "AgSe2", "space_group": "Pa-3", "share_of_atoms": 0.222, "formation_energy_eV_per_atom": -0.088, "structure_is_by_analogy": true}, {"formula": "As2Se3", "space_group": "P2_1/c", "share_of_atoms": 0.185, "formation_energy_eV_per_atom": -0.137, "structure_is_from": "the Materials Project"}], "energy_above_that_mixture_meV_per_atom": 96}, "notes_on_the_results": {"notes": ["Through its 5 Se, Ag shares edges with 3 Ag, and corners with 2 Ag (Ag–Se–Ag 180°) and 4 As. Through its 3 Se, As shares corners with 4 Ag and 2 As (As–Se–As 94°).", "The strongest bonds, judged by their lengths, form layers, and the shortest contact between those is Se–Se at 3.66 Å.", "No lower state came from starting with parallel or opposed spins."]}, "run_times": {"relaxation_and_ground_state": ["The learned potential PET-MAD, first guess at the structure, which DFT may not use (9 atoms): 11 s on 4 vCPUs (AMD EPYC).", "r²SCAN+rVV10 single point, 2 runs (9 atoms): 12 s (160 k-points, light settings) and 18 s (40 k-points, spin-polarised) on 4 vCPUs (AMD EPYC).", "r²SCAN+rVV10 single point, 8 runs (spin-polarised, light settings): from 9 s (9 atoms, 160 k-points) to 32 s (18 atoms, 80 k-points) on 16 vCPUs, summing to 2.0 min.", "r²SCAN+rVV10 relaxation, 2 runs (9 atoms): 28 s (160 k-points, 12 steps) and 28 s (392 k-points, 6 steps) on 16 vCPUs (AMD EPYC).", "r²SCAN+rVV10 single point with band energies (9 atoms, 225 k-points, bands at 282 k-points): 23 s on 16 vCPUs (AMD EPYC).", "Together these used 56 vCPU-minutes."]}}